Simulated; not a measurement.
{"formula": "BaVO3", "space_group": "Pm-3m", "property": "lattice thermal conductivity", "of": {"temperature_K": 300}, "method": {"name": "harmonic phonons by finite displacements in r²SCAN+U", "program": "Our DFT code for the forces and phonopy 4.13 for the interpolation, with our own scripts for the force constants and sums", "known_error": "In our tests of r²SCAN, 11 of 136 crystals with a measured structure had an imaginary mode, and in 7 crystals whose lowest mode was at 20i to 73i cm⁻¹, VASP's lay within 9 cm⁻¹ of it."}, "notes": ["The electrons are smeared by 0.15 eV, which weakens any anomaly that comes from the Fermi surface.", "r²SCAN can invent an imaginary mode in a magnetic metal: in our test it gave a stable ferromagnet (hcp Co) a large one, in two programs.", "The k-points can move a metal's low modes far: in our tests a denser mesh raised one by half in one metal, and made a large imaginary one real in another.", "The spectrum is that of this magnetic state, and weak moments that the real metal lacks could hide an instability.", "The remaining notes are on the crystal's structure and ground state.", "A real form can lie above another if it is made at high pressure or temperature. DFT can also misrank two forms, as r²SCAN puts rutile above anatase, and hcp Co above bcc.", "r²SCAN+U can choose the wrong magnetic order, or give one to a crystal that really has none.", "A U can give moments to a compound with one d electron that really has none, as it does the metal SrVO₃, and VO₂, whose ions really pair."], "caution": "Some of these results are doubtful; see the notes after them.", "structure": {"cell": {"a": 3.939}, "sites": [["Ba", "1a", 0, 0, 0], ["V", "1b", 0.5, 0.5, 0.5], ["O", "3c", 0, 0.5, 0.5]], "relaxed_in": "r²SCAN+U (U = 1 eV on V)", "starting_structure": "a calculated one from the Materials Project"}, "values": {"conductivity_W_per_m_K": null}, "ground_state": {"method": "r²SCAN+U", "program": "our DFT code", "energy_above_hull_meV_per_atom": 95, "magnetic_order": "ferromagnetic"}, "notes_on_the_results": {"notes": ["No conductivity was calculated, since the Boltzmann equation needs every phonon to be real.", "The imaginary modes weren't calculated again with more k-points, although too few can make one where the bands are steep.", "There are imaginary modes at 2 of the 5 wavevectors that were calculated. The lowest calculated mode is 430i cm⁻¹ at X. It has 100% of its kinetic energy on O, and moves the atoms mostly along the wavevector. O moves furthest. So the crystal, as calculated, would distort at 0 K.", "The remaining notes are on the crystal's structure and ground state.", "Another structure of this formula, one from the Materials Project in space group C2, lies 29 meV per atom below the crystal.", "The lowest calculated mixture of competing phases rests on the fitted energy of V, with which that metal's compounds are usually off by 0.1 eV for each of its atoms, and seldom by over 0.3. Alloys and other metal-rich compounds of V are left out in r²SCAN+U, and one of them might lower the mixture.", "The V ions lie on a symmetry axis and, by a rough count from the net moment, may have their d level partly filled, and no run started from a Jahn–Teller distortion that alternates from ion to ion. So r²SCAN+U could have missed a gap that needs such a distortion, or an order of the orbitals or charges.", "The crystal comes out as a metal with its U, which suits insulators: a U favours moments, and an order of charges or orbitals that would open a gap can be missed."]}, "run_times": {"this_property": ["Our DFT code, r²SCAN+U single point (5 atoms, 2,000 k-points, spin-polarised): 14 s on 4 vCPUs (AMD EPYC).", "Our DFT code, r²SCAN+U single point, 11 runs (spin-polarised): from 23 s (5 atoms, 2,000 k-points) to 4.3 min (20 atoms, 500 k-points) on 16 vCPUs (AMD EPYC), summing to 19 min.", "phonopy, phonon spectrum and thermal properties from given force constants (5 atoms): 2 s on 4 vCPUs (AMD EPYC).", "phonopy, phonon density of states from given force constants (5 atoms): 2 s on 4 vCPUs (AMD EPYC).", "Together these used 5.2 vCPU-hours."]}}